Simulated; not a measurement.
{"formula": "VCr3Rh4", "space_group": "I4/mmm", "property": "magnetocrystalline anisotropy and orbital moments", "method": {"name": "r²SCAN with spin–orbit coupling, in the projected form, by second variation, summed by tetrahedra", "program": "dft", "known_error": "On 20 ferromagnetic metals in our tests, given their measured structures and orders, it had the measured easy direction for 16 and the anisotropy constant within a factor of two for 10, but another order can reverse its sign. r²SCAN has no unique form for spins that can tilt. On 60 random magnets with small cells, in the DFT code but with smearing, older PAW data and coarser k-meshes, the spin–orbit part in its multicollinear form, which we trust less, differed from the projected form's by a median of 21%, and had the other sign for 6. In the projected form, second variation came within 10% of self-consistent runs for 56 of the 58 of those that had both."}, "notes": ["The anisotropy is for 0 K, and includes the dipolar energy. We haven't tested the orbital moments against measurements.", "The remaining notes are on the crystal's structure and ground state.", "r²SCAN puts the magnetic metals Cr, Fe and Co too low in energy beside many of their compounds, so one that has been made can seem unstable, most of all where that element is among its competing phases.", "r²SCAN can give a metal moments that are too large, or that the real one lacks, and can choose the wrong order.", "r²SCAN's large moments on Cr made several metals' volumes over 5% too large in our tests."], "values": {"anisotropy_constant_MJ_per_m3": -0.69, "anisotropy_energy_meV_per_magnetic_atom": -0.12, "easy_plane_at_right_angles_to": "c", "direction_is_clear_of_the_k_point_error": true, "orbital_moments_μB": {"spins along c": {"V": -0.012, "Cr1": 0.002, "Cr2": -0.003}, "spins along a": {"V": -0.015, "Cr1": 0.01, "Cr2": 0.003}}}, "structure": {"cell": {"a": 3.869, "c": 14.54}, "sites": [["V", "2a", 0, 0, 0], ["Cr", "2b", 0, 0, 0.5], ["Cr", "4e", 0, 0, 0.2502], ["Rh", "8g", 0, 0.5, 0.1217]], "relaxed_in": "r²SCAN", "starting_structure": "a calculated one from the Alexandria database"}, "ground_state": {"method": "r²SCAN", "program": "dft", "energy_above_hull_meV_per_atom": 38, "magnetic_order": "antiferromagnetic"}, "notes_on_the_results": {"notes": ["In the calculated order, spins are opposed in all of the Cr1–V pairs at 2.74 Å and in all of the Cr2–Cr2 pairs at 2.74 Å. An element's sites are numbered as they come in the structure. The real crystal's pattern can be another.", "Spin–orbit coupling is added to the collinear state by second variation. In r²SCAN the spin moments within atomic spheres are V ±0.83, Cr1 ±2.76, Cr2 ±2.97 μB. The magnetic atoms are taken to be those of V, Cr1 and Cr2.", "The spins lie in the plane at right angles to c. Along c they cost 0.117 meV per magnetic atom more, so K = −0.69 MJ/m³, to within about 0.04 from the k-points and how they are summed.", "In meV per magnetic atom, the energy along a less that along c is made of −0.152 from spin–orbit coupling in second variation with smearing, +0.001 from removing the smearing and +0.034 from the dipolar fields between the atoms (without a sample's shape). Half the change in each element's spin–orbit energy is V +0.001, Cr +0.058, Rh −0.204. That splits what two elements cause together equally between them, and would add up to the first part if second order were exact.", "Orbital moments are means over a site's atoms, projected on orthogonalised (Löwdin) atomic orbitals, in second variation, and positive where parallel to the atom's spin.", "The dipolar part is summed over the spin density of the run without spin–orbit coupling. It leaves out each atom's field on itself, taking an atom to be all the points that lie nearest to it. With touching spheres as the atoms, it would be +0.035 meV per magnetic atom, in place of +0.034.", "In its projected form, r²SCAN sees the spin density only along the direction that is being tested, so a tilt of the spins away from that direction has no exchange field.", "The finest k-mesh has 1,600 points. The directions' energies are summed on it by tetrahedra, which have no smearing but converge more slowly with the k-mesh. The density, the spin and orbital moments and the elements' shares have a Gaussian smearing of 0.1 eV. The PAW data and the cutoff, of 528 eV, are the defaults of the DFT code."]}, "run_times": {"this_property": ["r²SCAN single point (16 atoms, 200 k-points, spin-polarised): 35 s on 8 vCPUs (Intel Xeon).", "NumPy and SciPy, dipolar sum over the spin density: 9 s on 8 vCPUs (Intel Xeon).", "r²SCAN single point with force-theorem magnetic anisotropy, continued from the converged state (16 atoms, 200 k-points, 1,600-point k-mesh for the non-self-consistent bands, spin-polarised): 9.0 min on 8 vCPUs (Intel Xeon).", "Together these used 78 vCPU-minutes."]}}